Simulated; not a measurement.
{"property": "local vibrational modes of a defect", "host": "bulk 2H-MoS₂", "formula": "MoS2", "defect": "C on a site of S paired with C on a site of S", "symbol": "C_S–C_S", "charge": "-1", "space_group_of_the_host": "P6_3/mmc", "series": ["Local modes of C on a site of S paired with another defect, in bulk 2H-MoS₂", "Local modes of C_S–C_S in bulk 2H-MoS₂, by charge", "Local modes of C_S–C_S(-1) across hosts"], "method": "Every value is calculated by DFT, and not measured, in the plane-wave PAW program VASP 6.6.1, and is in the meta-GGA r²SCAN unless it's under another method's name. The cell has 72 sites, on the measured lattice (Physical Review B 65, 0921051, 2002), with one mean-value k-point, a cutoff of 500 eV and the PAW files C_GW_new, Mo_sv_GW and S_GW. Its charge has a uniform background, and its forces no correction for that. Each run began with a rough one in PBEsol, from neutral atoms, whose mismatch in charge can set off a BRMIX warning there. The form and spin that it starts from were the lowest at this charge in HSE06, in a search of many sites, shapes and spins in our DFT code, on an earlier build, in which this charge is stable for some Fermi levels. That leaves out states whose carrier spreads into the host's bands. Such a search misses a lower form in about 4% of cases. r²SCAN relaxed that start, and moved each light atom (C#2 and C#1) by ±0.02 Å along three axes. The other force constants began as the perfect supercell's in r²SCAN, with guessed springs for new bonds. Those that a local mode needs were then calculated, by further moves along it, until at least 95% of it lay along calculated moves. That analysis is by our own code. To compare methods, the screened hybrid HSE06 and the GGAs PBEsol and RPBE were each set to relax the defect in that cell, and to move it there along the highest of those modes, up to three (only the highest of a degenerate set), allowing for a small change in their shape. All keep that one lattice. Each method's own would change its values. There is no dispersion term, spin–orbit coupling, temperature or zero-point expansion of the lattice.", "lab_check": "For modes of heavier atoms, r²SCAN passed a check against 45 measured lines in semiconductors, with none in an oxide. It found no mode for one. Its harmonic values of the rest were 2.0% off on average and 9% at worst, and its changes between defects in one host were 8% off, with the right sign in 269 of the 270 that were over 3%. HSE06 was about 2% off, and PBEsol and RPBE 3 to 4% too low. Over both H and heavier atoms, 45 isotope shifts were 4.6% off. Most of the measured lines were read in abstracts, reviews and tables, and no mode in a gap of the host's bands was among them.", "known_error": "In 95 defects in oxides, nitrides and other crystals with wide gaps, a cell of about twice this size changed local modes by 0.5% on average and 2.6% at most, but for one that relaxed otherwise. A 2×2×2 k-mesh changed those of about 120 defects by 0.2% on average and 3% at most. Harder PAW files at 950 eV changed 115 defects' modes by 0.5% on average and 7% at most. Moving every atom changed three defects' by at most 0.2%. A mode near a band's edge can count as local in one cell and not in another, and one can be missed if it's weakly localised, above all in a gap, or if it lies mostly on a displaced neighbour. Under 1,000 cm⁻¹ HSE06's values, which come from its forces, are now and then rough. ", "definitions": "A local mode here lies outside the perfect crystal's phonon bands (over 1% above their top, or in a gap and 2.5% clear of them), and has at least 30% of its kinetic energy on the light atoms and their neighbours. The defect's other atoms may have modes of their own, which are given apart, and only where they were calculated and lie over 2% above the bands. The point group is that of the atoms within about 3 Å of the defect, to 0.05 Å. Modes that it makes degenerate are given as one, at their mean, since the cell's shape and its k-points can split them, and can lower the point group too. Wavenumbers are harmonic unless they're called anharmonic, and are for each element's commonest isotope. Whether a mode shows in infrared absorption or Raman scattering isn't calculated. A light atom's force constants and own wavenumbers are with every other atom held, along its three principal axes, and aren't lines of a spectrum. Its quartiles are those of the wavenumbers among which its kinetic energy along that axis is shared once all atoms move. Inside the host's bands these are rough, since they rest mostly on the perfect crystal's force constants, and are no sharp lines. A small v is a vacancy.", "structure_in_r²SCAN": {"shape": "One C lies 0.71 Å from a 3-fold site of S, with 1 C at 1.68 Å and 3 Mo at 2.03 Å. One C lies 0.71 Å from a 3-fold site of S, with 1 C at 1.68 Å and 3 Mo at 2.03 Å. Those two atoms are 1.68 Å apart.", "point_group": "D3h", "atoms_Å": {"C#1": "0.000 0.000 0.000", "C#2": "0.000 0.000 -1.682", "Mo#3": "-0.001 -1.843 -0.841", "Mo#4": "-1.598 0.922 -0.841", "Mo#5": "1.597 0.922 -0.841"}, "largest_force_left_eV/Å": 0.009}, "electrons_in_r²SCAN": {"net_spin_μB": 1, "moments_in_the_atoms'_spheres_μB": {"C#1": 0.09, "C#2": 0.09}, "least_gap_within_one_spin_at_the_k_point_eV": 0.63, "energies_of_other_net_spins_above_it_unrelaxed_eV": {"3 μB": 1.48}}, "top_of_the_host's_phonon_bands_in_r²SCAN": "476 cm⁻¹, from the force constants of a perfect cell of 120 sites. Those lack the long-range field of the longest longitudinal optical waves, which may lie higher, or in a gap. Without that field a gap among the optical bands can also close, and a mode in it then isn't listed.", "local_modes": [{"r²SCAN_wavenumber_cm⁻¹": 710, "degeneracy": 1, "lies": "49% above the host's phonon bands", "motion": "It's shared by C#1 and C#2.", "shares_of_its_kinetic_energy": {"C#1": 0.47, "C#2": 0.47, "Mo#3": 0.03}, "moves_for_a_longest_of_1": {"C#1": "0.00 0.08 1.00", "C#2": "0.00 0.08 -1.00", "Mo#3": "0.00 -0.08 0.00", "Mo#4": "-0.06 0.03 0.00", "Mo#5": "0.06 0.03 0.00"}, "changes_of_bonds_with_those_moves": {"C#1–C#2": 1.99, "C#2–Mo#3": 0.56, "C#2–Mo#5": 0.44, "C#2–Mo#4": 0.44, "C#1–Mo#3": 0.56, "C#1–Mo#5": 0.44, "C#1–Mo#4": 0.44}, "direction_of_C#1's_move": "5° from the c axis", "isotopes_in_r²SCAN": [{"change": "¹³C in place of ¹²C at C#2 and C#1", "wavenumber_cm⁻¹": 684, "shift_cm⁻¹": -26.1}], "by_method_cm⁻¹": {"r²SCAN": 710, "HSE06": 739, "PBEsol": 721, "RPBE": 687}, "methods'_range_as_%_of_their_mean": 7.2}, {"r²SCAN_wavenumber_cm⁻¹": 699, "degeneracy": 2, "split_in_this_cell_into_cm⁻¹": [701, 698], "lies": "47% above the host's phonon bands", "motion": "It's shared by C#1 and C#2.", "shares_of_its_kinetic_energy": {"C#2": 0.45, "C#1": 0.45, "Mo#4": 0.03, "Mo#5": 0.03, "Mo#3": 0.03}, "isotopes_in_r²SCAN": [{"change": "¹³C in place of ¹²C at C#2 and C#1", "wavenumber_cm⁻¹": 675, "shift_cm⁻¹": -24.6}], "by_method_cm⁻¹": {"r²SCAN": 701, "HSE06": 704, "PBEsol": 686, "RPBE": 684}, "methods'_range_as_%_of_their_mean": 2.9}, {"r²SCAN_wavenumber_cm⁻¹": 643, "degeneracy": 2, "split_in_this_cell_into_cm⁻¹": [645, 640], "lies": "35% above the host's phonon bands", "motion": "It's shared by C#1 and C#2.", "shares_of_its_kinetic_energy": {"C#1": 0.49, "C#2": 0.49}, "isotopes_in_r²SCAN": [{"change": "¹³C in place of ¹²C at C#2 and C#1", "wavenumber_cm⁻¹": 618, "shift_cm⁻¹": -24.9}], "by_method_cm⁻¹": {"r²SCAN": 645, "HSE06": 649, "PBEsol": 635, "RPBE": 631}, "methods'_range_as_%_of_their_mean": 2.8}, {"r²SCAN_wavenumber_cm⁻¹": 495, "degeneracy": 1, "lies": "4% above the host's phonon bands, but so near them that the longest longitudinal optical waves, which the cell lacks, may reach it", "motion": "It's shared by C#1 and C#2.", "shares_of_its_kinetic_energy": {"C#2": 0.29, "C#1": 0.29, "Mo#3": 0.06, "Mo#4": 0.06, "Mo#5": 0.06}, "moves_for_a_longest_of_1": {"C#1": "0.00 0.01 -1.00", "C#2": "0.00 -0.01 -1.00", "Mo#3": "0.00 0.00 0.16", "Mo#4": "0.00 0.00 0.16", "Mo#5": "0.00 0.00 0.16"}, "changes_of_bonds_with_those_moves": {"C#2–Mo#3": 0.47, "C#2–Mo#5": 0.49, "C#2–Mo#4": 0.48, "C#1–Mo#3": -0.47, "C#1–Mo#5": -0.48, "C#1–Mo#4": -0.48}, "direction_of_C#2's_move": "1° from the c axis", "isotopes_in_r²SCAN": [{"change": "¹³C in place of ¹²C at C#2 and C#1", "wavenumber_cm⁻¹": 485, "shift_cm⁻¹": -10.0}]}, {"r²SCAN_wavenumber_cm⁻¹": 261, "degeneracy": 1, "lies": "in the gap between the host's phonon bands, from 241 to 287 cm⁻¹", "motion": "It's mostly a motion of other atoms, with under a tenth of its kinetic energy on C#2 and C#1.", "shares_of_its_kinetic_energy": {"Mo#5": 0.23, "Mo#4": 0.23, "Mo#3": 0.22, "C#1": 0.02, "C#2": 0.02}, "moves_for_a_longest_of_1": {"C#1": "0.00 -0.01 0.86", "C#2": "0.00 -0.02 -0.86", "Mo#3": "0.01 0.97 0.00", "Mo#4": "0.87 -0.47 0.00", "Mo#5": "-0.87 -0.49 0.00"}, "changes_of_bonds_with_those_moves": {"C#1–C#2": 1.72, "C#2–Mo#3": -0.54, "C#2–Mo#5": -0.54, "C#2–Mo#4": -0.54, "C#1–Mo#3": -0.54, "C#1–Mo#5": -0.54, "C#1–Mo#4": -0.54}, "isotopes_in_r²SCAN": [{"change": "¹³C in place of ¹²C at C#2 and C#1", "wavenumber_cm⁻¹": 261, "shift_cm⁻¹": -0.5}]}], "light_atoms_in_r²SCAN": [{"atom": "C#2", "neighbours_Å": {"C#1": 1.682, "Mo#3": 2.027, "Mo#5": 2.027, "Mo#4": 2.027}, "principal_axes": [{"axis": "-0.99 -0.11 0.00", "force_constant_eV/Å²": 18.9, "own_wavenumber_cm⁻¹": 654, "quartiles_cm⁻¹": [640, 640, 700]}, {"axis": "-0.11 0.99 -0.02", "force_constant_eV/Å²": 18.6, "own_wavenumber_cm⁻¹": 650, "quartiles_cm⁻¹": [640, 640, 700]}, {"axis": "0.00 0.02 1.00", "force_constant_eV/Å²": 15.0, "own_wavenumber_cm⁻¹": 582, "quartiles_cm⁻¹": [490, 490, 710]}]}, {"atom": "C#1", "neighbours_Å": {"C#2": 1.682, "Mo#3": 2.026, "Mo#5": 2.027, "Mo#4": 2.027}, "principal_axes": [{"axis": "-0.99 -0.17 0.00", "force_constant_eV/Å²": 18.8, "own_wavenumber_cm⁻¹": 653, "quartiles_cm⁻¹": [640, 640, 700]}, {"axis": "-0.17 0.99 0.01", "force_constant_eV/Å²": 18.7, "own_wavenumber_cm⁻¹": 650, "quartiles_cm⁻¹": [640, 640, 700]}, {"axis": "0.00 -0.01 1.00", "force_constant_eV/Å²": 15.0, "own_wavenumber_cm⁻¹": 583, "quartiles_cm⁻¹": [490, 490, 710]}]}], "bonds_by_method_Å": {"C#1–C#2": {"r²SCAN": 1.682, "HSE06": 1.665, "PBEsol": 1.666, "RPBE": 1.707}}, "host_crystal": {"primitive_cell_Å": ["3.1690 0.0000 0.0000", "-1.5845 2.7444 0.0000", "0.0000 0.0000 12.3240"], "supercell_matrices": {"72 sites": [[2, 4, 0], [2, -2, 0], [-1, 0, -1]]}}, "run_times": ["r²SCAN relaxation, force constants and local modes, in VASP, in the small cell (72 atoms): 4,375 s on 32 vCPUs (Intel Xeon).", "HSE06 relaxation and displacements, in VASP, in the small cell (72 atoms): 8,631 s on 32 vCPUs (Intel Xeon).", "PBEsol relaxation and displacements, in VASP, in the small cell (72 atoms): 2,172 s on 16 vCPUs (AMD EPYC).", "RPBE relaxation and displacements, in VASP, in the small cell (72 atoms): 1,307 s on 16 vCPUs (AMD EPYC).", "r²SCAN single point at another spin, in VASP, in the small cell (72 atoms): 350 s on 16 vCPUs (AMD EPYC)."]}